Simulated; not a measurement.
{"formula": "V2Mo6Cr", "space_group": "P-3m1", "property": "optical response and colour of a metal", "method": {"name": "r²SCAN", "program": "dft", "known_error": "In our tests on 21 metals, its reflectance near 633 nm missed the measured one by 4 percentage points in the median, but by 19 to 28 in copper, TiN and AuAl₂, and in an earlier test by 38 in VN."}, "notes": ["The spectrum is that of independent particles, without local fields or spin–orbit coupling. The free electrons' damping isn't calculated, but taken as 0.1 eV. The transitions between bands are smeared by 0.1 eV, and their lifetimes, which would smooth peaks and dips, are left out.", "A reflectance is a flat surface's at normal incidence, and the colour is that of its mirror reflection in daylight. They and ε are means over polarisations. The film is free-standing and has that mean ε, and the sunlight is AM1.5G. The sphere is far smaller than the wavelength, and a value for a range is a mean over photon energy. The dip is the lowest clear local minimum from 390 to 750 nm, and its place is only rough.", "The lowest plasmon is taken as the first energy at which ε₁ rises through zero with an ε₂ under 2, or under 5 if that zero is sharp. The strongest peak of energy loss can lie far higher. Over 8 eV ε₁ often grazes zero, so the plasmon can be many eV wide, and another zero could have counted. Its energy hasn't been tested against measurement.", "The remaining notes are on the crystal's structure and ground state.", "r²SCAN puts the magnetic metals Cr, Fe and Co too low in energy beside many of their compounds, so one that has been made can seem unstable, most of all where that element is among its competing phases."], "structure": {"cell": {"a": 4.364, "c": 7.984}, "sites": [["V", "2d", "1/3", "2/3", 0.445], ["Mo", "2c", 0, 0, 0.3338], ["Mo", "2d", "1/3", "2/3", 0.109], ["Mo", "2d", "1/3", "2/3", 0.7762], ["Cr", "1a", 0, 0, 0]], "relaxed_in": "r²SCAN", "starting_structure": "a calculated one from the Alexandria database"}, "values": {"unscreened_plasma_energy_of_free_electrons_eV": 6.49, "least_unscreened_plasma_energy_over_polarisations_eV": 6.27, "polarisation_of_plasmon_and_onset": "none, as they are those of the mean ε", "lowest_plasmon_eV": 11.1, "interband_onset_eV": null, "reflectance_percent": {"450 nm": 57, "550 nm": 60, "633 nm": 60, "650 nm": 61}, "permittivity_at_633_nm": {"ε1": -0.64, "ε2": 30}, "dip_in_reflectance": {"wavelength_nm": 420, "reflectance_percent": 56}, "interband_ε2": {"0.5 eV": 62, "0.75 eV": 43, "1 eV": 51, "1.25 eV": 46, "1.5 eV": 37, "2 eV": 30, "3 eV": 25, "5 eV": 16}, "plasmonic_quality_−ε1/ε2_at_633_nm": 0.02, "colour_CIELAB": {"L*": 82, "a*": 0, "b*": 3, "C*": 3}, "sunlight_absorbed_by_an_opaque_piece_percent": 34, "daylight_through_a_10_nm_film_percent": 14, "width_of_hyperbolic_range_eV": 0.0, "absorption_of_a_small_sphere_in_water_um2_per_um3": {"400 to 700 nm": 9.3, "700 to 1350 nm": 3.4}, "mean_interband_ε2_from_800_to_2500_nm": 46}, "ground_state": {"method": "r²SCAN", "program": "dft", "energy_above_hull_meV_per_atom": 76, "magnetic_order": "none"}, "notes_on_the_results": {"notes": ["The free electrons' plasma energy is 6.49 eV (6.6 across c and 6.3 along c). The mean ε₁ first rises through zero at 2.69 eV, but with an ε₂ of 25 that is too damped to count as a plasmon. The lowest zero that is sharp, or has little loss, is the plasmon at 11.10 eV.", "Up to 8 eV, the mean ε₂ of the transitions between bands has a local peak of 4.7 at 7.7 eV. It is already over 1 at 0.3 eV, the lowest energy that is looked at, so no onset is given. A clear window, in which it stays under 1 just above the plasmon, is looked for only where the plasmon lies under 5 eV.", "At 633 nm, by axis, ε is 0.36 + 29i across c and −2.6 + 33i along c. Depending on the polarisation, it reflects 59% across c and 63% along c, a contrast of 3 points by the unrounded values.", "The absorption of a small sphere of it in water has no strong, clear peak between 0.5 and 5 eV, but rises to 24 μm² per μm³ by 5 eV. The sphere's plasmon needs ε₁ near −3.5 and a small ε₂.", "From 1.95 eV to 2.17 eV, ε₁ is negative for one polarisation and positive for another, and that is the widest of several such stretches. But to count as hyperbolic it has to be larger in size than ε₂ in both, and no such range is 0.05 eV wide. Within that stretch it comes nearest at 2.04 eV, where ε is 1.2 + 30i across c and −2.7 + 33i along c."]}, "run_times": {"this_property": ["r²SCAN single point with independent-particle optics (9 atoms, 576 k-points, 150 bands, k·p interpolation between the k-points): 1.9 min on 4 vCPUs (AMD EPYC)."]}}